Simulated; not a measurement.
{"formula": "ScCu2Si2", "space_group": "I4/mmm", "property": "optical response and colour of a metal", "method": {"name": "r²SCAN", "program": "dft", "known_error": "In our tests on 21 metals, its reflectance near 633 nm missed the measured one by 4 percentage points in the median, but by 19 to 28 in copper, TiN and AuAl₂, and in an earlier test by 38 in VN."}, "notes": ["The spectrum is that of independent particles, without local fields or spin–orbit coupling. The free electrons' damping isn't calculated, but taken as 0.1 eV. The transitions between bands are smeared by 0.1 eV, and their lifetimes, which would smooth peaks and dips, are left out.", "A reflectance is a flat surface's at normal incidence, and the colour is that of its mirror reflection in daylight. They and ε are means over polarisations. The film is free-standing and has that mean ε, and the sunlight is AM1.5G. The sphere is far smaller than the wavelength, and a value for a range is a mean over photon energy.", "r²SCAN puts the filled d bands of Cu too high, so any transitions from them begin too low, in a true metal by some tenths of an eV.", "The lowest plasmon is taken as the first energy at which ε₁ rises through zero with an ε₂ under 2, or under 5 if that zero is sharp. The strongest peak of energy loss can lie far higher. Over 8 eV ε₁ often grazes zero, so the plasmon can be many eV wide, and another zero could have counted. Its energy hasn't been tested against measurement."], "values": {"unscreened_plasma_energy_of_free_electrons_eV": 4.53, "least_unscreened_plasma_energy_over_polarisations_eV": 4.21, "polarisation_of_plasmon_and_onset": "across c", "lowest_plasmon_eV": 17.57, "interband_onset_eV": null, "reflectance_percent": {"450 nm": 49, "550 nm": 52, "633 nm": 54, "650 nm": 54}, "permittivity_at_633_nm": {"ε1": 1.4, "ε2": 22}, "interband_ε2": {"0.5 eV": 52, "0.75 eV": 30, "1 eV": 18, "1.25 eV": 21, "1.5 eV": 21, "2 eV": 21, "3 eV": 14, "5 eV": 10}, "colour_CIELAB": {"L*": 77, "a*": 1, "b*": 2, "C*": 2}, "sunlight_absorbed_by_an_opaque_piece_percent": 45, "daylight_through_a_10_nm_film_percent": 24, "width_of_hyperbolic_range_eV": 0.0, "absorption_of_a_small_sphere_in_water_um2_per_um3": {"400 to 700 nm": 15, "700 to 1350 nm": 6.0}, "mean_interband_ε2_from_800_to_2500_nm": 26}, "structure": {"cell": {"a": 3.802, "c": 10.028}, "sites": [["Sc", "2a", 0, 0, 0], ["Cu", "4d", 0, 0.5, 0.25], ["Si", "4e", 0, 0, 0.3864]], "relaxed_in": "r²SCAN", "starting_structure": "a calculated one from the Materials Project"}, "ground_state": {"method": "r²SCAN", "program": "dft", "energy_above_hull_meV_per_atom": 0, "magnetic_order": "none"}, "notes_on_the_results": {"notes": ["The free electrons' plasma energy is 4.53 eV (4.7 across c and 4.2 along c). The plasmon is given for light polarised across c, where the crystal conducts best. That polarisation's ε₁ first rises through zero at 0.96 eV, but with an ε₂ of 22 that is too damped to count as a plasmon. The lowest zero that is sharp, or has little loss, is the plasmon at 17.57 eV.", "Up to 8 eV, the mean ε₂ of the transitions between bands has a local peak of 54 at 0.5 eV. For light polarised across c, the ε₂ of the transitions between bands is already over 1 at 0.3 eV, the lowest energy that is looked at, so no onset is given. A clear window, in which it stays under 1 just above the plasmon, is looked for only where the plasmon lies under 5 eV.", "At 633 nm, depending on the polarisation, it reflects 55% across c and 51% along c, a contrast of 5 points by the unrounded values.", "The absorption of a small sphere of it in water has no strong, clear peak between 0.5 and 5 eV, but rises to 47 μm² per μm³ by 5 eV. The sphere's plasmon needs ε₁ near −3.5 and a small ε₂.", "From 3.69 eV to 4.63 eV, ε₁ is negative for one polarisation and positive for another, and that is the widest of several such stretches. But to count as hyperbolic it has to be larger in size than ε₂ in both, and no such range is 0.05 eV wide. Within that stretch it comes nearest at 4.42 eV, where ε is −1.4 + 8.6i across c and 1.9 + 11i along c."]}, "run_times": {"this_property": ["r²SCAN single point with independent-particle optics (5 atoms, 864 k-points, 28 empty bands): 2.9 min on 4 vCPUs (Intel Xeon 6975P-C)."]}}